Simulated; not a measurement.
{"formula": "SrFe12O19", "space_group": "P6_3/mmc", "property": "relaxed structure and ground state", "method": {"name": "r²SCAN+U (U = 2.5 eV on Fe)", "program": "dft", "in_general": "The crystal is relaxed with density functional theory in a plane-wave PAW code, using r²SCAN+U, with spin. That is r²SCAN, a meta-GGA functional, with Dudarev's U of 1.4 eV on Ti, 1 eV on V, 1 eV on Cr, 1.7 eV on Mn, 2.5 eV on Fe, 2.3 eV on Co, 2.4 eV on Ni, 2.7 eV on Mo and 3 eV on W. DFT starts from a learned potential's guess (PET-MAD or PET-OMat) where that lies near the starting structure, and from the starting structure too where the guess goes far. A few collinear magnetic orders are tried wherever a moment survives, and the relaxation keeps the starting symmetry unless such an order, or an order of the orbitals, lowers it. All this is at 0 K, for perfectly ordered crystals, without zero-point energy, spin–orbit coupling or long-range dispersion forces. Each U acts on the metal's d orbitals, made orthogonal to its neighbours' orbitals. Shinagawa et al. fitted the values to oxides' enthalpies and cathodes' voltages (2026, arXiv:2611.35542), and we refitted V's and Fe's to measured enthalpies, since theirs act on other orbitals and are too strong on these. With a U the d electrons can settle in several states. So where a magnetic ion's electrons have a choice of orbitals, or a magnet has little or no gap, the DFT code searches for the lowest state within the cell. Where its orbitals have less symmetry than the crystal, the atoms are free to follow. Bonding puts some charge into orbitals that are formally empty, most often under 0.4 of an electron for each orbital and spin, but up to about 0.75 in those that point at the anions around trivalent or tetravalent Mn or Ni. So a d shell's printed occupations add up to more than its ion's count, by about 0.3 for a divalent ion in an oxide, 1 for a trivalent one, 2 for a tetravalent one, and 2 to 4.5 where it is formally empty.", "caveats": ["The reference energies of O₂, F₂, Cl₂ and each metal with a U, and most values of U, were fitted to measured formation enthalpies, which may have included this crystal's.", "Iron's U was chosen here to suit measured enthalpies, one measured voltage and the measured band gap of Fe₂O₃."]}, "structure": {"cell": {"a": 5.901, "c": 23.041}, "sites": [["Sr", "2c", "1/3", "2/3", 0.25], ["Fe", "2a", 0, 0, 0], ["Fe", "2b", 0, 0, 0.25], ["Fe", "4f", "1/3", "2/3", 0.5272], ["Fe", "4f", "1/3", "2/3", 0.6909], ["Fe", "12k", 0.1688, 0.3376, 0.1092], ["O", "4e", 0, 0, 0.1521], ["O", "4f", "1/3", "2/3", 0.0553], ["O", "6h", 0.8181, 0.6362, 0.25], ["O", "12k", 0.1569, 0.3138, 0.5526], ["O", "12k", 0.4957, 0.9914, 0.1514]], "relaxed_in": "r²SCAN+U (U = 2.5 eV on Fe)", "starting_structure": "a measured one from the Crystallography Open Database", "before_relaxation": {"space_group": "P6_3/mmc", "cell": {"a": 5.886, "c": 23.054}, "sites": [["Sr", "2c", "1/3", "2/3", 0.25], ["Fe", "2a", 0, 0, 0], ["Fe", "2b", 0, 0, 0.25], ["Fe", "4f", "1/3", "2/3", 0.5258], ["Fe", "4f", "1/3", "2/3", 0.6902], ["Fe", "12k", 0.1674, 0.3348, 0.1091], ["O", "4e", 0, 0, 0.1527], ["O", "4f", "1/3", "2/3", 0.0602], ["O", "6h", 0.8185, 0.637, 0.25], ["O", "12k", 0.1596, 0.3192, 0.5553], ["O", "12k", 0.4871, 0.9742, 0.1533]]}}, "values": {"volume_Å3_per_atom": 10.86, "density_g_per_cm3": 5.07, "formation_energy_eV_per_atom": -1.802, "band_gap_eV": 1.78, "least_direct_gap_eV": 2.15, "magnetic_order": "ferrimagnetic", "net_spin_moment_μB_per_formula_unit": 20.0, "largest_atomic_spin_moment_μB": 3.96}, "measured": ["Measured at 293 K: a = 5.886 Å and c = 23.054 Å (Lepoittevin, Journal of Solid State Chemistry, 2016; COD 1561394). The relaxed volume is 0.5% larger. In the measured cell, the relaxed fractional coordinates put every atom within 0.12 Å of its measured place."], "notes_on_the_results": {"notes": ["Relaxed SrFe₁₂O₁₉: space group P6_3/mmc, 64 atoms in the primitive cell, 10.86 Å³ per atom, 5.07 g/cm³", "Neighbours: Sr has 12 O (6 at 2.81 and 6 at 2.95 Å) [SrO₁₂ anticuboctahedron]. Fe1, Fe4 and Fe5 have 6 O at 1.93 to 2.12 Å [FeO₆ octahedron, angles 81 to 100°]. Fe2 has 5 O (3 at 1.86 and 2 at 2.26 Å) [FeO₅ trigonal bipyramid]. Fe3 has 4 O at 1.90 Å [FeO₄ tetrahedron]. O1 has 4 Fe (3 at 1.99 and 1 at 2.26 Å). O2 and O4 have 4 Fe at 1.90 to 2.12 Å. O3 has 3 Fe (1 at 1.86 and 2 at 2.06 Å) and 2 Sr at 2.95 Å. O5 has 3 Fe (2 at 1.93 and 1 at 1.97 Å) and 1 Sr at 2.81 Å. The shortest Fe–Fe distance is 2.72 Å and Sr–Fe 3.41 Å.", "Formation energy: −1.802 eV per atom, from fcc Sr (space group Fm-3m, ferromagnetic in r²SCAN, unlike the real metal; the moments lower it by about 8 meV per atom), Fe's fitted energy and O₂'s fitted energy.", "Magnetism: ferrimagnetic, with a net moment of 20.00 μB per formula unit (μ₀M = 0.671 T). Spins are parallel out to 3.05 Å, and opposed in all of the Fe1–Fe3 pairs at 3.46 Å and in all of the Fe4–Fe5 pairs at 3.50 Å. The moments within atomic spheres, whose radii are about 0.4 of each atom's shortest bond and so grow with it, are Fe1 3.96, Fe2 3.73, Fe3 −3.74, Fe4 −3.90, Fe5 3.89, O1 0.38, O2 0.09, O4 0.09, O5 0.19 μB.", "This is the lowest state found from 88 collinear starts. On the structure relaxed from parallel spins, rougher runs with fewer k-points give the states these energies in meV per Fe, by the share of pairs that are opposed: this order (none of Fe4–Fe4 at 2.74 Å, none of Fe1–Fe5 at 3.07 Å, all of Fe1–Fe3 at 3.50 Å, all of Fe4–Fe5 at 3.52 Å, none of Fe2–Fe5 at 3.68 Å and all of Fe2–Fe4 at 3.70 Å), −224; all of Fe4–Fe4 at 2.74 Å, none of Fe1–Fe5 at 3.07 Å, all of Fe1–Fe3 at 3.50 Å, all of Fe4–Fe5 at 3.52 Å, half of Fe2–Fe5 at 3.68 Å and half of Fe2–Fe4 at 3.70 Å, −207; none of Fe4–Fe4 at 2.74 Å, none of Fe1–Fe5 at 3.07 Å, all of Fe1–Fe3 at 3.50 Å, half of Fe4–Fe5 at 3.52 Å, half of Fe2–Fe5 at 3.68 Å and all of Fe2–Fe4 at 3.70 Å, −196; parallel, 0. With each relaxed and with the full k-points, this state lies 234 meV per Fe below parallel spins. The list leaves out further states, from −194 up.", "Occupations of the d shells' natural orbitals, out of 1 for each spin, with U = 2.5 eV on Fe: Fe1, majority 1.00 × 3, 0.99 × 2 and minority 0.28 × 2, 0.09 × 3; Fe2, majority 1.00 × 2, 0.99 × 3 and minority 0.24 × 2, 0.19, 0.12 × 2; Fe3, majority 0.99 × 5 and minority 0.21 × 3, 0.13 × 2; Fe4, majority 0.99 × 3, 0.98 × 2 and minority 0.27 × 2, 0.10 × 3. Other sites are left out.", "Band gap (r²SCAN+U): 1.78 eV, from the top of the valence bands at Γ in the majority spin to the bottom of the conduction bands at Γ in the other. The least direct gap within one spin is 2.15 eV, at Γ."]}, "run_times": {"this_calculation": ["The learned potential PET-OMat, first guess at the structure, which DFT may not use (64 atoms): 16 s on 4 vCPUs (Intel Xeon).", "r²SCAN+U single point, 33 runs (64 atoms): from 25 s to 3.5 min (both of those: 16 k-points, spin-polarised, light settings) on 4 vCPUs, summing to 39 min.", "r²SCAN+U single point, 51 runs (64 atoms, spin-polarised): from 10 s to 1.8 min (both of those: 16 k-points, light settings) on 16 vCPUs, summing to 23 min.", "r²SCAN+U single point, 8 runs (16 k-points, spin-polarised, light settings): from 4 s (64 atoms) to 4 s (128 atoms) on one H100 GPU, summing to 33 s.", "r²SCAN+U relaxation, 3 runs (64 atoms, 16 k-points, spin-polarised): from 69 s (5 steps) to 2.9 min (8 steps) on 4 vCPUs, summing to 6.9 min.", "r²SCAN+U single point (64 atoms, 16 k-points, spin-polarised): 4.8 min on 4 vCPUs (AMD EPYC 9R45).", "r²SCAN+U single point with band energies (64 atoms, 98 k-points, bands at 27 k-points, spin-polarised): 64 s on 16 vCPUs (AMD EPYC).", "r²SCAN+U single point with band energies (64 atoms, 98 k-points, bands at 3 k-points, spin-polarised): 3.9 min on 4 vCPUs (Intel Xeon Platinum 8488C).", "Together these used 10 vCPU-hours and 33 s of an H100."]}}